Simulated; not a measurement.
{"formula": "GeN2", "space_group": "Pa-3", "property": "quasiparticle band gap", "method": {"name": "G₀W₀ from r²SCAN, without phonons or spin–orbit coupling, but for the values that name the coupling", "program": "dft", "known_error": "In our tests on 44 semiconductors without heavy atoms, none an oxide, G₀W₀ from r²SCAN missed the measured band gap by 0.15 eV on average, and was more often too wide."}, "notes": ["For the gap with spin–orbit coupling, each band edge is moved as the coupling moves it in r²SCAN.", "Excitons absorb light below this gap: by some tens of meV in a covalent semiconductor, by up to several tenths of an eV in an oxide, and by 1 to 4 eV where molecular ions or separate groups, such as NO₂⁻ or VO₄³⁻, hold them.", "The DFT code gives the quasiparticle levels, and our own scripts extrapolate them in plane waves and k-points and interpolate them onto a denser mesh of k-points.", "Coordinates of k are in the reciprocal axes of the conventional cell."], "values": {"band_gap_eV": 3.97, "gap_type": "indirect", "valence_top_at": "Γ", "conduction_bottom_at": "near k = (0.25, 0.25, 0.25)", "least_direct_gap_eV": 4.47, "least_direct_gap_at": "near k = (0.2, 0, 0)", "numerical_error_eV": 0.09, "quasiparticle_weight_at_valence_top": 0.8, "quasiparticle_weight_at_conduction_bottom": 0.82, "gap_between_the_same_states_in_r²SCAN_eV": 2.97, "gap_between_the_same_states_with_bare_exchange_eV": 10.9, "band_gap_with_spin_orbit_eV": 3.97, "least_direct_gap_with_spin_orbit_eV": 4.47}, "structure": {"cell": {"a": 4.678}, "sites": [["Ge", "4a", 0, 0, 0], ["N", "8c", 0.4103, 0.4103, 0.4103]], "relaxed_in": "r²SCAN", "starting_structure": "a calculated one from the Open Quantum Materials Database"}, "ground_state": {"method": "r²SCAN", "program": "dft", "energy_above_hull_meV_per_atom": 325, "band_gap_eV": 2.97, "magnetic_order": "none"}, "notes_on_the_results": {"notes": ["On 64 k-points, with the screening and the empty bands cut off at 100 eV, G₀W₀'s gap is an unconverged 3.91 eV. Extrapolating the mesh, from 32 and 64 points, changes that by −0.01 eV. Extrapolating the basis, by runs with harder PAW files and cutoffs of up to 400 eV on a coarser mesh, and by a remainder that is fitted to higher cutoffs in small cells, changes it by +0.08 eV. The numerical error is about ±0.09 eV, mostly from carrying the basis's effect from the coarser mesh to the edge states.", "Spin–orbit coupling changes r²SCAN's gap by under 0.02 eV."]}, "run_times": {"this_property": ["G₀W₀@r²SCAN quasiparticle energies with their ground state, 6 runs (12 atoms): from 6 s (4 k-points, 280 bands, 100 eV screening cutoff) to 47 s (4 k-points, 1,908 bands, 400 eV screening cutoff) on 4 vCPUs (AMD EPYC), summing to 2.0 min.", "r²SCAN single point with band energies, 2 runs (12 atoms, 5×5×5 k-mesh): 4 s (bands at 6 k-points) and 8 s (bands at 1 k-point) on 4 vCPUs.", "r²SCAN+SOC single point with band energies (12 atoms, 5×5×5 k-mesh, with a search for the band edges over many further k-points): 4 s on 16 vCPUs (Intel Xeon).", "Together these used 9.8 vCPU-minutes."]}}